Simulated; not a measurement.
{"material": "amorphous SiO₂/largely crystalline HfO₂ with an oxide layer of 75% Pr and 25% P", "family": "dipole layers between amorphous silica and largely crystalline hafnia", "design": {"dopant": "Pr", "codopant": "P", "share": 25}, "added_cations_1e14_per_cm2": {"P": 1.81, "Pr": 5.44}, "method": "Learned potentials made this structure. NEP89 quenched the two films, and PET-MAD relaxed them, and then, with every mass set to 25 u, melted the middle of the stack at 5000 K, held it at 3200 K for 4.5 ps, cooled it to 1400 K in 9 ps and then to 100 K, and relaxed it. r²SCAN in our DFT code at 500 eV (PAW, Γ point, dipole correction) then relaxed it for up to 12 steps, towards 0.12 eV/Å. Atoms tagged 0 stayed where the potentials put them, and those tagged 2 moved as one body. The undoped stacks' and crystalline oxides' values were calculated beforehand in our DFT code, with the same PAW files. A threshold shift is the vacuum step of a blank, which is the same stack with a layer of HfO₂, less this stack's. The learned potential is poor for open 4f shells, so it melted La in place of Pr, and only the DFT relaxation tells the two apart. There Pr is trivalent, with its 4f electrons held in the core, so their levels are left out of the gap. In trials with P alone, no chain of bonds joined the silica to the hafnia in 3 of 16 cells. The shift of such a cell is that of two separate faces with the oxide between them, and not of a bonded gate stack.", "check_against_measurements": "This method missed its check: for six elements, differences between mean shifts were 0.32 V off, where 0.25 was allowed and predicting no change gives 0.44. That supports a large change's direction, and not its size. The other quantities are unchecked. No measured shift was compared for P. No measured shift was compared for Pr.", "limits": "There is no silicon channel, gate metal or fixed charge, and the layer was put at the interface by hand. The potentials have no explicit long-range electrostatics. PET-MAD's energies favour large dipoles more than r²SCAN's do, so it probably exaggerates differences between layers. The slab's free faces can set its gap. The melt's height is fixed by an assumed volume for each oxide, which the added thickness mostly repeats.", "note": "This is one small glass. Its step scatters from glass to glass by 0.6 to 1.2 V, depending on the layer, so only the mean of many is a prediction. A state's shares are as our DFT code divides it among the atoms, and another division would give other shares.", "caution": "Some of these results are doubtful; see the notes after them.", "zero_of_the_shifts": "The blank only adds HfO₂ to HfO₂, which should shift nothing, yet its vacuum step lies 0.26 ± 0.05 V from that of the stack with no layer, for an unknown cause. So the zero of these shifts is unsure by about that much, and those from the blank were mostly more negative than the measured ones.", "threshold_shift_of_all_cells_V": {"mean": -0.484, "standard_error": 0.085, "cells": 127, "mean_from_the_stack_with_no_layer": -0.223}, "r2SCAN": {"vacuum_step_hafnia_less_silica_eV": 0.867, "slab_gap_eV": 3.06, "highest_filled_state_shares": {"Si": 0.0, "O": 0.95, "Hf": 0.05, "P": 0.0, "Pr": 0.01}, "lowest_empty_state_shares": {"Si": 0.21, "O": 0.67, "Hf": 0.0, "P": 0.02, "Pr": 0.1}, "threshold_shift_V": -2.483, "largest_force_left_eV_per_angstrom": 0.087, "dopants": {"P": {"effective_coordination_number": 3.85, "oxygen_bond_angstrom": 1.532, "share_of_its_oxygens_on_Si": 0.75, "share_of_its_oxygens_on_Hf": 0.12}, "Pr": {"effective_coordination_number": 5.02, "oxygen_bond_angstrom": 2.365, "share_of_its_oxygens_on_Si": 0.46, "share_of_its_oxygens_on_Hf": 0.64}}, "Si_O_Si_bridges": 40, "oxygens_on_one_Si": 17, "O_O_bonds": 0}, "structure_from_the_learned_potentials": {"cell_angstrom": [10.5, 10.5, 30.0], "elements": "Si O Si O O O O O O Si O O O O Si Si O Si O Si O O O O Si O Si Si O O Si O O Si Si Si O O O Si O Si O O O Si Si Si Si O O O O O O O O O O O Si Si O O Si O O Si O O O O Hf O O O O O O O O O O O Hf Hf Hf O Hf O O O O O Hf Hf O O Hf O Hf O O O Hf O O O O Hf Hf O O Hf O O O O Hf Hf O O Hf Hf O O Hf O O Hf O O O Hf Hf O O O Hf O Hf O Hf O P Pr O O O Pr O O P O Pr Pr O O O O Pr O O Pr O O", "tags": "1110101011001010111000011000011000001001101011011110011011100010000111001111212221121112122211122121222212112221222121112112111221111221122122221111111111111111111111", "positions_angstrom": [[6.541, 9.28, 11.103], [10.047, 1.023, 10.306], [2.219, 0.711, 11.992], [9.895, 1.526, 6.336], [5.585, 3.777, 12.484], [2.95, 8.216, 5.613], [1.329, 9.824, 11.816], [3.954, 6.67, 9.038], [2.445, 2.245, 16.077], [1.321, 3.236, 13.069], [7.539, 0.433, 5.567], [5.524, 9.154, 5.538], [2.019, 1.7, 10.705], [8.316, 4.594, 7.979], [4.994, 0.13, 13.448], [4.426, 3.384, 8.861], [5.452, 1.317, 14.376], [7.138, 4.74, 9.118], [0.05, 3.07, 12.056], [0.412, 2.685, 6.878], [1.203, 8.597, 7.525], [1.874, 0.763, 8.503], [1.94, 2.366, 6.462], [7.117, 6.216, 9.771], [7.843, 6.595, 11.216], [10.326, 4.081, 6.313], [7.068, 9.426, 6.008], [8.041, 10.284, 8.608], [0.317, 2.795, 8.507], [5.335, 8.669, 10.248], [4.215, 8.812, 15.894], [9.375, 7.399, 7.559], [2.1, 6.208, 7.108], [9.219, 7.242, 5.941], [4.06, 9.236, 6.268], [2.875, 1.327, 7.313], [2.984, 3.223, 12.784], [3.12, 4.274, 8.533], [8.546, 5.795, 5.616], [1.288, 3.364, 16.055], [6.195, 10.211, 12.368], [1.636, 7.568, 6.335], [7.397, 8.044, 11.706], [5.764, 4.244, 8.508], [7.402, 3.788, 10.502], [4.083, 3.906, 11.861], [8.265, 1.59, 6.444], [4.126, 8.259, 9.266], [1.512, 8.495, 10.874], [4.368, 3.174, 10.456], [7.54, 10.141, 10.137], [0.289, 7.352, 5.408], [3.415, 0.221, 6.269], [9.38, 6.337, 11.131], [2.802, 8.816, 9.986], [9.588, 9.929, 8.272], [7.888, 3.019, 12.817], [3.738, 0.407, 12.392], [1.413, 1.416, 13.227], [7.849, 1.303, 8.023], [10.303, 8.498, 8.322], [2.657, 5.803, 8.582], [1.493, 5.953, 9.644], [7.112, 9.356, 7.64], [8.732, 4.411, 6.435], [4.313, 8.902, 7.819], [8.168, 8.371, 5.407], [0.846, 1.476, 9.542], [2.894, 6.194, 14.098], [0.214, 8.318, 9.913], [4.19, 2.051, 7.959], [7.878, 3.098, 5.942], [4.172, 9.934, 19.176], [2.927, 3.632, 19.613], [5.918, 8.807, 18.922], [1.314, 5.034, 12.48], [0.716, 4.251, 24.592], [5.599, 3.372, 19.077], [4.217, 4.252, 24.592], [0.717, 9.5, 24.593], [9.469, 1.842, 22.583], [4.216, 0.94, 20.877], [9.446, 6.046, 18.824], [7.717, 9.499, 24.592], [0.69, 9.903, 19.142], [3.204, 6.266, 16.367], [6.023, 7.371, 20.467], [4.218, 9.5, 24.592], [2.458, 7.39, 20.422], [5.968, 9.817, 22.773], [5.966, 1.844, 22.583], [9.468, 9.817, 22.772], [4.315, 10.084, 16.927], [0.34, 10.423, 17.164], [4.327, 4.938, 18.99], [2.467, 8.35, 24.163], [4.214, 7.06, 24.53], [2.763, 6.306, 18.519], [9.468, 3.1, 24.165], [0.508, 3.085, 20.323], [4.218, 5.685, 23.062], [7.72, 4.251, 24.593], [7.72, 7.058, 24.533], [4.219, 1.81, 24.539], [7.656, 9.887, 19.053], [2.467, 4.569, 22.774], [7.862, 3.179, 20.292], [2.446, 0.795, 18.934], [9.468, 4.564, 22.77], [5.968, 3.1, 24.166], [9.468, 8.349, 24.164], [7.62, 0.025, 17.059], [0.718, 7.058, 24.536], [4.219, 0.438, 23.067], [2.462, 7.096, 22.579], [4.189, 5.941, 20.879], [0.718, 1.809, 24.538], [0.759, 3.542, 14.523], [9.159, 1.271, 16.773], [9.409, 1.987, 20.55], [2.469, 1.847, 22.584], [9.73, 0.839, 14.852], [9.408, 7.304, 20.412], [2.468, 3.102, 24.167], [0.66, 0.609, 20.91], [7.654, 0.644, 20.894], [2.302, 1.994, 20.466], [5.969, 4.568, 22.774], [5.968, 7.093, 22.581], [6.103, 2.022, 20.458], [7.708, 5.992, 20.957], [4.18, 8.547, 20.709], [0.698, 8.43, 20.635], [7.719, 0.435, 23.065], [0.717, 5.687, 23.063], [7.714, 2.753, 16.888], [7.717, 8.488, 20.66], [7.718, 1.808, 24.535], [0.719, 0.437, 23.066], [2.431, 8.833, 18.883], [7.72, 5.684, 23.063], [9.471, 7.093, 22.581], [5.968, 8.35, 24.162], [2.469, 9.821, 22.775], [2.444, 6.059, 12.688], [9.355, 1.128, 12.677], [5.89, 0.796, 18.919], [9.325, 0.946, 18.886], [3.66, 5.508, 11.79], [5.676, 1.739, 16.682], [2.62, 8.358, 15.891], [1.941, 7.367, 12.019], [7.056, 3.977, 12.072], [7.261, 5.49, 12.331], [10.44, 4.574, 10.339], [7.642, 4.673, 18.467], [0.845, 5.958, 20.883], [4.53, 9.363, 14.36], [5.973, 6.13, 18.895], [4.38, 4.808, 16.965], [1.706, 0.132, 15.55], [0.05, 2.969, 17.048], [9.42, 8.828, 18.901], [0.842, 4.772, 18.8], [1.67, 4.893, 16.475], [4.907, 7.412, 16.224]]}, "structure_after_r2SCAN": {"cell_angstrom": [10.5, 10.5, 30.0], "elements": "Si O Si O O O O O O Si O O O O Si Si O Si O Si O O O O Si O Si Si O O Si O O Si Si Si O O O Si O Si O O O Si Si Si Si O O O O O O O O O O O Si Si O O Si O O Si O O O O Hf O O O O O O O O O O O Hf Hf Hf O Hf O O O O O Hf Hf O O Hf O Hf O O O Hf O O O O Hf Hf O O Hf O O O O Hf Hf O O Hf Hf O O Hf O O Hf O O O Hf Hf O O O Hf O Hf O Hf O P Pr O O O Pr O O P O Pr Pr O O O O Pr O O Pr O O", "tags": "1110101011001010111000011000011000001001101011011110011011100010000111001111212221121112122211122121222212112221222121112112111221111221122122221111111111111111111111", "positions_angstrom": [[6.492, 9.347, 11.091], [10.014, 0.956, 10.226], [2.138, 0.649, 11.988], [9.895, 1.526, 6.336], [5.562, 3.734, 12.473], [2.95, 8.216, 5.613], [1.259, 9.776, 11.778], [3.954, 6.67, 9.038], [2.395, 2.527, 15.957], [1.254, 3.16, 12.966], [7.539, 0.433, 5.567], [5.524, 9.154, 5.538], [1.985, 1.652, 10.705], [8.316, 4.594, 7.979], [4.936, 0.211, 13.37], [4.426, 3.384, 8.861], [5.247, 1.486, 14.226], [7.126, 4.776, 9.117], [0.041, 3.011, 11.881], [0.412, 2.685, 6.878], [1.203, 8.597, 7.525], [1.874, 0.763, 8.503], [1.94, 2.366, 6.462], [7.113, 6.272, 9.719], [7.772, 6.654, 11.21], [10.326, 4.081, 6.313], [7.068, 9.426, 6.008], [8.041, 10.284, 8.608], [0.317, 2.795, 8.507], [5.281, 8.721, 10.252], [3.931, 8.991, 15.678], [9.375, 7.399, 7.559], [2.1, 6.208, 7.108], [9.219, 7.242, 5.941], [4.06, 9.236, 6.268], [2.875, 1.327, 7.313], [2.927, 3.171, 12.738], [3.12, 4.274, 8.533], [8.546, 5.795, 5.616], [1.104, 3.496, 15.9], [6.183, 10.364, 12.294], [1.636, 7.568, 6.335], [7.35, 8.115, 11.683], [5.764, 4.244, 8.508], [7.388, 3.854, 10.51], [4.056, 3.844, 11.852], [8.265, 1.59, 6.444], [4.096, 8.264, 9.269], [1.471, 8.466, 10.844], [4.369, 3.126, 10.441], [7.511, 10.169, 10.118], [0.289, 7.352, 5.408], [3.415, 0.221, 6.269], [9.294, 6.33, 11.204], [2.738, 8.801, 9.925], [9.588, 9.929, 8.272], [7.937, 3.229, 12.844], [3.67, 0.349, 12.309], [1.323, 1.372, 13.205], [7.849, 1.303, 8.023], [10.303, 8.498, 8.322], [2.657, 5.803, 8.582], [1.465, 5.958, 9.598], [7.112, 9.356, 7.64], [8.732, 4.411, 6.435], [4.313, 8.902, 7.819], [8.168, 8.371, 5.407], [0.827, 1.463, 9.54], [2.795, 6.158, 14.001], [0.159, 8.27, 9.9], [4.19, 2.051, 7.959], [7.878, 3.098, 5.942], [3.646, 10.106, 18.947], [2.397, 3.793, 19.36], [5.382, 8.998, 18.676], [1.274, 4.988, 12.332], [0.167, 4.422, 24.322], [5.07, 3.525, 18.822], [3.669, 4.423, 24.322], [0.168, 9.672, 24.322], [8.92, 2.013, 22.313], [3.66, 1.102, 20.583], [8.954, 6.192, 18.542], [7.169, 9.67, 24.322], [0.119, 10.043, 18.911], [2.828, 6.452, 16.195], [5.49, 7.565, 20.218], [3.67, 9.671, 24.322], [1.918, 7.556, 20.169], [5.42, 9.988, 22.502], [5.417, 2.015, 22.313], [8.92, 9.988, 22.502], [3.845, 10.32, 16.655], [-0.227, 10.447, 16.936], [3.818, 5.095, 18.79], [1.918, 8.521, 23.893], [3.666, 7.231, 24.26], [2.271, 6.474, 18.277], [8.92, 3.271, 23.895], [-0.037, 3.243, 19.99], [3.669, 5.856, 22.792], [7.171, 4.422, 24.323], [7.171, 7.23, 24.263], [3.67, 1.981, 24.269], [7.132, 10.052, 18.792], [1.919, 4.74, 22.504], [7.326, 3.324, 20.06], [1.887, 0.965, 18.6], [8.92, 4.735, 22.5], [5.419, 3.271, 23.896], [8.92, 8.52, 23.893], [7.141, 0.251, 16.801], [0.169, 7.229, 24.266], [3.67, 0.609, 22.797], [1.913, 7.267, 22.308], [3.643, 6.108, 20.626], [0.17, 1.98, 24.268], [0.6, 3.551, 14.351], [8.73, 1.44, 16.553], [8.886, 2.151, 20.298], [1.921, 2.018, 22.314], [9.403, 1.031, 14.675], [8.881, 7.44, 20.139], [1.919, 3.273, 23.897], [0.13, 0.782, 20.649], [7.12, 0.804, 20.62], [1.752, 2.145, 20.174], [5.42, 4.739, 22.504], [5.42, 7.264, 22.31], [5.58, 2.175, 20.208], [7.182, 6.149, 20.67], [3.637, 8.728, 20.458], [0.162, 8.599, 20.386], [7.17, 0.606, 22.795], [0.169, 5.858, 22.792], [7.356, 2.999, 16.73], [7.187, 8.655, 20.4], [7.169, 1.98, 24.264], [0.171, 0.608, 22.796], [1.905, 9.001, 18.601], [7.171, 5.855, 22.793], [8.922, 7.264, 22.31], [5.419, 8.521, 23.892], [1.92, 9.992, 22.505], [2.394, 6.002, 12.583], [9.16, 1.205, 12.544], [5.373, 0.968, 18.66], [8.844, 1.075, 18.647], [3.646, 5.449, 11.743], [5.229, 2.019, 16.524], [2.343, 8.611, 15.426], [1.929, 7.324, 11.934], [7.008, 4.074, 12.083], [7.046, 5.603, 12.28], [10.373, 4.622, 10.319], [7.123, 4.862, 18.318], [0.317, 6.127, 20.594], [4.646, 9.392, 14.251], [5.432, 6.313, 18.67], [3.97, 4.992, 16.737], [1.487, 0.363, 15.716], [-0.119, 2.957, 16.838], [8.87, 8.955, 18.651], [0.359, 4.942, 18.515], [1.266, 5.074, 16.256], [4.507, 7.615, 16.223]]}, "notes_on_the_results": {"known_limit": "Where our DFT code holds a lanthanide's 4f shell in the core, it uses pslibrary's PAW files with an added f projector. That projector was set by agreement with VASP, so a repeat in VASP isn't wholly independent. "}, "run_times": ["melt and quench of 2 cells with the learned potential PET-MAD, 64 runs (166 atoms): 2,110 to 5,185 s each on 4 vCPUs (AMD EPYC, Intel Xeon).", "r²SCAN relaxation in our DFT code, 127 runs (166 atoms): 153 to 1,042 s each on 16 vCPUs (AMD EPYC, Intel Xeon).", "HSE06 single point in our DFT code, 4 runs (166 atoms): 473 to 722 s each on 16 vCPUs (AMD EPYC)."]}